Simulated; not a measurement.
{"formula": "YZrAu4Zn2", "space_group": "P4/mmm", "property": "orbital make-up of the electronic states", "method": {"name": "r²SCAN, with Löwdin's projections of the states", "program": "our DFT code", "known_error": "In our tests on 61 crystals, our DFT code and VASP agreed within 0.05 eV on a centre and 1 point on a share nine times in ten, but another choice of orbitals often changes a share by 10 to 60% of itself, and typically moves a centre by 0.1 eV, or by 0.3 for an early metal's d and 0.7 for a metal's p."}, "notes": ["Our DFT code projects the states on free atoms' orbitals, made orthogonal by Löwdin's method, and our own script averages over energy, so counts and shares are approximate.", "A shell's centre is the mean energy of the middle 80% of its filled states, over all its element's atoms, and its marks are the means around their 10% and 90% points. Its count includes its share of the bonds, so a formally empty shell has one too.", "In our tests against measurement (in arXiv:1505.05245 and arXiv:2007.11150), r²SCAN put the d states of Zn and Cd 1.6 to 3.2 eV too high.", "Energies are from the Fermi level, and states are counted down to −12 eV, or −17 for Y 4d, Zr 4d and Zn 3d. A shell may have gaps between its marks, so its centre is a mean and needn't be a level. Weight in a distant band can pull a mark far out, and the centre too.", "Densities of states are of both spins, and are converged to about 5%, except beside narrow peaks and in dips. Those at the Fermi level are averaged over about 0.1 eV, so beside a steep edge they take in its tail.", "The rest of the states lies in shells that aren't named, such as most elements' outer s, or in no orbital, as between the atoms. Most metals' empty p shells aren't projected on, so their neighbours' counts and shares take in part of that weight.", "The d shell of Y is wide enough to take in part of the neighbours' states, so its weight in the filled states and at the Fermi level can be too high.", "These states are calculated without spin–orbit coupling, which would split Au 5d."], "values": {"filled_shells": {"Y 4d": {"electrons_per_atom": 2.5, "centre_eV": -2.92, "lower_mark_eV": -6.4, "upper_mark_eV": -0.3}, "Zr 4d": {"electrons_per_atom": 3.4, "centre_eV": -2.78, "lower_mark_eV": -6.3, "upper_mark_eV": -0.3}, "Au 5d": {"electrons_per_atom": 9.6, "centre_eV": -5.03, "lower_mark_eV": -6.2, "upper_mark_eV": -3.8}, "Zn 3d": {"electrons_per_atom": 10.0, "centre_eV": -7.48, "lower_mark_eV": -7.7, "upper_mark_eV": -6.8}}, "states_at_the_fermi_level_per_eV_per_atom": 0.48, "mean_states_per_eV_per_atom_in_ranges_from_the_fermi_level": {"−1.5 to 0 eV": 0.42, "−0.3 to 0 eV": 0.48, "0 to 0.3 eV": 0.43, "0 to 1.5 eV": 0.32}, "shares_at_the_fermi_level_percent": {"Zr 4d": 33, "Y 4d": 23, "Au 5d": 11, "the rest": 33}, "states_at_the_fermi_level_per_eV_per_atom_of_its_element": {"Y 4d": 0.89, "Zr 4d": 1.29, "Au 5d": 0.1, "Zn 3d": 0.006}}, "structure": {"cell": {"a": 4.73, "c": 6.652}, "sites": [["Y", "1a", 0, 0, 0], ["Zr", "1d", 0.5, 0.5, 0.5], ["Au", "4i", 0, 0.5, 0.2652], ["Zn", "1b", 0, 0, 0.5], ["Zn", "1c", 0.5, 0.5, 0]], "relaxed_in": "r²SCAN", "starting_structure": "a calculated one from the Open Quantum Materials Database"}, "ground_state": {"method": "r²SCAN", "program": "our DFT code", "energy_above_hull_meV_per_atom": 40, "magnetic_order": "none"}, "notes_on_the_results": {"notes": ["Within 1.5 eV of the Fermi level the density of states, per eV and atom and averaged over about 0.1 eV, is highest (0.49) at −0.55 eV. Within 1.5 eV of the Fermi level it is lowest (0.25) at +1.00 eV."]}, "run_times": {"this_property": ["Our DFT code, r²SCAN single point with density of states (8 atoms, 384 k-points, 1,960-point k-mesh for the density of states): 12 s on 16 vCPUs (AMD EPYC)."]}}